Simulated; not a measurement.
{"formula": "Ca3Te2", "space_group": "R-3m", "property": "orbital make-up of the electronic states", "method": {"name": "r²SCAN+rVV10, with Löwdin's projections of the states", "program": "our DFT code", "known_error": "In our tests on 61 crystals, our DFT code and VASP agreed within 0.05 eV on a centre and 1 point on a share nine times in ten, but another choice of orbitals often changes a share by 10 to 60% of itself, and typically moves a centre by 0.1 eV, or by 0.3 for an early metal's d and 0.7 for a metal's p."}, "notes": ["Our DFT code projects the states on free atoms' orbitals, made orthogonal by Löwdin's method, and our own script averages over energy, so counts and shares are approximate.", "A shell's centre is the mean energy of the middle 80% of its filled states, over all its element's atoms, and its marks are the means around their 10% and 90% points. Its count includes its share of the bonds, so a formally empty shell has one too.", "Energies are from the Fermi level, and states are counted down to −17 eV. A shell may have gaps between its marks, so its centre is a mean and needn't be a level. Weight in a distant band can pull a mark far out, and the centre too.", "Densities of states are of both spins, and are converged to about 5%, except beside narrow peaks and in dips. Those at the Fermi level are averaged over about 0.1 eV, so beside a steep edge they take in its tail.", "The rest of the states lies in shells that aren't named, such as most elements' outer s, or in no orbital, as between the atoms. Most metals' empty p shells aren't projected on, so their neighbours' counts and shares take in part of that weight.", "The empty d shell of Ca is projected on for the shares, and not for the counts.", "The d shell of Ca is wide enough to take in part of the neighbours' states, so its weight at the Fermi level can be too high.", "These states are calculated without spin–orbit coupling, which would split Te 5p."], "values": {"filled_shells": {"Te 5s": {"electrons_per_atom": 1.9, "centre_eV": -12.03, "lower_mark_eV": -12.3, "upper_mark_eV": -11.5}, "Te 5p": {"electrons_per_atom": 5.4, "centre_eV": -3.62, "lower_mark_eV": -4.7, "upper_mark_eV": -2.7}}, "states_at_the_fermi_level_per_eV_per_atom": 0.25, "mean_states_per_eV_per_atom_in_ranges_from_the_fermi_level": {"−1.5 to 0 eV": 0.26, "−0.3 to 0 eV": 0.18, "0 to 0.3 eV": 0.36, "0 to 1.5 eV": 0.58}, "shares_at_the_fermi_level_percent": {"Ca 3d": 62, "Te 5p": 3, "the rest": 35}, "states_at_the_fermi_level_per_eV_per_atom_of_its_element": {"Ca 3d": 0.26, "Te 5s": 0.002, "Te 5p": 0.017}}, "structure": {"cell": {"a": 4.385, "c": 32.318}, "sites": [["Ca", "3a", 0, 0, 0], ["Ca", "6c", 0, 0, 0.2171], ["Te", "6c", 0, 0, 0.3913]], "relaxed_in": "r²SCAN+rVV10", "starting_structure": "a calculated one from the Alexandria database"}, "ground_state": {"method": "r²SCAN+rVV10", "program": "our DFT code", "energy_above_hull_meV_per_atom": 101, "magnetic_order": "none"}, "notes_on_the_results": {"notes": ["Within 1.5 eV of the Fermi level the density of states, per eV and atom and averaged over about 0.1 eV, is highest (0.98) at +0.60 eV. It stays above half of that from +0.28 to +1.03 eV. Within 1.5 eV of the Fermi level it is lowest (0.12) at the lower end of that range."]}, "run_times": {"this_property": ["Our DFT code, r²SCAN+rVV10 single point with density of states, 2 runs (5 atoms, 10×10×10 k-mesh, 17×17×17 k-mesh for the density of states): 12 to 35 s each on 16 vCPUs.", "Of these, the runs added for the analysis of the shells (methods run: r²SCAN+rVV10) used 3.2 vCPU-minutes.", "Of these, the runs added for the analysis of the Fermi level (methods run: r²SCAN+rVV10) used 9.3 vCPU-minutes.", "A calculation may also rest on runs that weren't added for it."]}}